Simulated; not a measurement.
{"formula": "CsFeIrO6", "space_group": "P312", "property": "Bader charges", "method": {"name": "r²SCAN+U (U = 2.5 eV on Fe), with Bader's analysis of the density", "program": "our DFT code", "known_error": "In our tests on over 100 crystals, our DFT code's and VASP's mean charges of an element differed by 0.01 e in the median, and by about 0.3 e at most, in perchlorates, where our DFT code's match a calculation with all the electrons."}, "notes": ["A Bader charge is not an oxidation state: in a salt it's usually smaller, and in an alloy it also counts how the atoms share the space.", "Our own script averages the atoms' charges, and gives any maximum of the density on a bond between two like atoms of a non-metal or metalloid to those atoms.", "Electrons between the atoms, as in an electride, count as an atom's unless the density has a maximum there.", "The values leave out spin–orbit coupling.", "The remaining notes are on the crystal's structure and ground state.", "r²SCAN+U can choose the wrong magnetic order, or give one to a crystal that really has none."], "caution": "The crystal's structure or ground state is in some doubt; see the notes after the results.", "structure": {"cell": {"a": 5.264, "c": 6.471}, "sites": [["Cs", "1a", 0, 0, 0], ["Fe", "1d", "1/3", "2/3", 0.5], ["Ir", "1f", "2/3", "1/3", 0.5], ["O", "6l", 0.426, 0.0159, 0.6707]], "relaxed_in": "r²SCAN+U (U = 2.5 eV on Fe)", "starting_structure": "a calculated one from the Alexandria database"}, "values": {"mean_charges_e": {"Cs": 0.94, "Fe": 1.93, "Ir": 2.5, "O": -0.9}, "mean_basin_volumes_Å3": {"Cs": 36.8, "Fe": 7.7, "Ir": 10.3, "O": 15.6}}, "ground_state": {"method": "r²SCAN+U", "program": "our DFT code", "energy_above_hull_meV_per_atom": 141, "magnetic_order": "antiferromagnetic", "kind_of_order_is_decided_in_this_method": false}, "notes_on_the_results": {"notes": ["The basins leave out 5% of the cell, where the density is under 0.001 electrons per bohr³.", "The remaining notes are on the crystal's structure and ground state.", "The magnetic order is undecided, since the lowest states are too close to rank with confidence.", "The crystal comes out as a metal with its U, which suits insulators: a U favours moments, and an order of charges or orbitals that would open a gap can be missed.", "Spin–orbit coupling takes the ground state's density of states at the Fermi level from 0.24 to 0.32 per eV per atom."]}, "run_times": {"this_property": ["Our DFT code, r²SCAN+U single point with Bader charges (18 atoms, 324 k-points, spin-polarised): 61 s on 16 vCPUs (Intel Xeon)."]}}